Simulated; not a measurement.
{"formula": "MgAl2TeSe3", "space_group": "P1", "property": "Raman spectrum", "method": {"name": "harmonic modes at Γ, from force constants by displacements in r²SCAN+rVV10, and Born charges and Raman tensors by perturbation theory in r²SCAN, with Placzek's formula for a powder's areas at 532 nm and 300 K, off resonance", "program": "The DFT code, with our own scripts for the modes, their symmetries and their areas", "known_error": "In our tests on 40 insulators, half of 110 measured Raman lines were met within 1.4%, and nine in ten within 7%; the line of largest area was the one that is measured strongest in 8 of 10 crystals (whose spectra we took from memory), and no efficiency was set against a measured one."}, "notes": ["Strongest means of largest area. Widths aren't calculated, and a narrow line may stand taller.", "Only a few kinds of bond are examined in naming a mode's motion, so it may also stretch others.", "Stability away from Γ wasn't calculated.", "The values leave out spin–orbit coupling.", "The remaining notes are on the crystal's structure and ground state.", "The gap in r²SCAN+rVV10 is typically 20 to 30% too narrow, by our tests."], "caution": "Some of these results are doubtful; see the notes after them.", "values": {"lines_allowed_by_symmetry": 18, "strongest_line_cm-1": 117, "strongest_line_percent_of_area": 32, "strongest_line_efficiency_1e-9_per_cm_per_sr": 710, "total_efficiency_1e-9_per_cm_per_sr": 2200, "lines": [{"frequency_cm-1": 73, "symmetry": "A", "area_percent_of_strongest": 19, "kinetic_energy_and_motion": "Se 49%, Te 38%"}, {"frequency_cm-1": 82, "symmetry": "A", "area_percent_of_strongest": 20, "kinetic_energy_and_motion": "Se 70%, Te 19%"}, {"frequency_cm-1": 106, "symmetry": "A", "area_percent_of_strongest": 12, "kinetic_energy_and_motion": "Se 45%, Te 29%, Mg 15%"}, {"frequency_cm-1": 114, "symmetry": "A", "area_percent_of_strongest": 9, "kinetic_energy_and_motion": "Se 44%, Te 39%"}, {"frequency_cm-1": 117, "symmetry": "A", "area_percent_of_strongest": 100, "kinetic_energy_and_motion": "Se 59%, Te 31%"}, {"frequency_cm-1": 124, "symmetry": "A", "area_percent_of_strongest": 67, "kinetic_energy_and_motion": "Se 82%"}, {"frequency_cm-1": 129, "symmetry": "A", "area_percent_of_strongest": 46, "kinetic_energy_and_motion": "Se 89%"}, {"frequency_cm-1": 169, "symmetry": "A", "area_percent_of_strongest": 20, "kinetic_energy_and_motion": "Se 82%"}, {"frequency_cm-1": 196, "symmetry": "A", "area_percent_of_strongest": 2, "kinetic_energy_and_motion": "Se 82%, Te 15%"}, {"frequency_cm-1": 250, "symmetry": "A", "area_percent_of_strongest": 6, "kinetic_energy_and_motion": "Mg 79%"}, {"frequency_cm-1": 270, "symmetry": "A", "area_percent_of_strongest": 2, "kinetic_energy_and_motion": "Mg 73%, Se 22%"}, {"frequency_cm-1": 276, "symmetry": "A", "area_percent_of_strongest": "<1", "kinetic_energy_and_motion": "Mg 77%, Se 22%"}, {"frequency_cm-1": 303, "symmetry": "A", "area_percent_of_strongest": 2, "kinetic_energy_and_motion": "Al 76%, Se 15%; stretches Al–Se"}, {"frequency_cm-1": 323, "symmetry": "A", "area_percent_of_strongest": 2, "kinetic_energy_and_motion": "Al 80%, Se 16%; stretches Al–Se"}, {"frequency_cm-1": 331, "symmetry": "A", "area_percent_of_strongest": 2, "kinetic_energy_and_motion": "Al 78%, Se 21%; stretches Al–Se"}, {"frequency_cm-1": 355, "symmetry": "A", "area_percent_of_strongest": 2, "kinetic_energy_and_motion": "Al 85%; stretches Al–Se"}, {"frequency_cm-1": 366, "symmetry": "A", "area_percent_of_strongest": "<1", "kinetic_energy_and_motion": "Al 86%; stretches Al–Se"}, {"frequency_cm-1": 371, "symmetry": "A", "area_percent_of_strongest": "<1", "kinetic_energy_and_motion": "Al 87%; stretches Al–Se"}], "optical_modes_by_where_symmetry_allows_them": {"Raman and infrared": "18A"}, "mean_electronic_permittivity": 5.34}, "structure": {"cell": {"a": 5.813, "b": 5.918, "c": 6.777, "alpha": 114.17, "beta": 114.57, "gamma": 91.13}, "sites": [["Mg", "1a", 0, 0, 0], ["Al", "1a", 0.2155, 0.739, 0.4786], ["Al", "1a", 0.4734, 0.5148, 0.9916], ["Te", "1a", 0.5923, 0.1392, 0.7078], ["Se", "1a", 0.1052, 0.6082, 0.7261], ["Se", "1a", 0.372, 0.4054, 0.2553], ["Se", "1a", 0.8476, 0.8663, 0.2523]], "relaxed_in": "r²SCAN+rVV10", "starting_structure": "a calculated one from the Open Quantum Materials Database"}, "ground_state": {"method": "r²SCAN+rVV10", "program": "dft", "energy_above_hull_meV_per_atom": 11, "magnetic_order": "none"}, "notes_on_the_results": {"notes": ["The line at 124 cm⁻¹ is 67% as strong as the strongest, so the calculation's error could make them change places.", "In the vibration at 117 cm⁻¹, with the largest move of an atom taken as 0.1 Å, the first-order changes of length include 0.00 to +0.02 Å for Al–Se (2.40 to 2.41 Å long), +0.01 to +0.02 Å for Mg–Se (2.58 to 2.59 Å long), +0.02 Å for Al–Te (2.60 Å long) and +0.04 Å for Mg–Te (2.78 Å long).", "For the three strongest lines, the sites with at least 15% of the kinetic energy are: Se1 (36%), Te (31%) and Se2 (20%) in the A line at 117 cm⁻¹; Se3 (37%), Se2 (25%) and Se1 (21%) in the A line at 124 cm⁻¹; Se2 (40%) and Se3 (37%) in the A line at 129 cm⁻¹. An element's sites are numbered in the structure's order.", "With a least direct gap of only 2.85 eV in r²SCAN+rVV10, the Raman strengths are rough, and in our test a gap of 1.2 eV gave ZnO the wrong strongest line. They grow fast as a gap narrows, so any error in the gap shows in them, and a laser of 2.33 eV that is near the real gap, or above it, gives other strengths, by resonance.", "Polar modes are given at their transverse frequencies, with only the Raman area that is scattered within about 15 cm⁻¹ of those. Their longitudinal and oblique waves scatter at other frequencies, up to 393 cm⁻¹, and are left out of the lines, the total and the shares."]}, "run_times": {"this_property": ["r²SCAN+rVV10 finite-difference Γ-point phonons with their ground state (7 atoms, 100 k-points): 3.5 min on 16 vCPUs (Intel Xeon).", "r²SCAN DFPT permittivity and Born charges with their ground state (7 atoms, 100 k-points, further k-points of its own for the field's response): 27 s on 16 vCPUs (AMD EPYC).", "r²SCAN DFPT Raman tensors and χ⁽²⁾ with their ground state (7 atoms, 4×4×4 k-mesh, further k-points of its own for the field's response): 5.7 min on 16 vCPUs (Intel Xeon).", "Together these used 2.6 vCPU-hours."]}}